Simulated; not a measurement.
{"formula": "Ti3O5(OH)2", "space_group": "C2/m", "property": "a calculation that gave no result", "of": "the gap's shift by zero-point motion and by warming, and its slope", "method": {"name": "the gap with temperature, starting from the crystal as relaxed in r²SCAN+rVV10", "program": "Our DFT code for the ground state", "settings": {"functional": "r2SCAN"}, "in_general": "Second-order perturbation theory (Allen, Heine and Cardona, non-adiabatic) shifts the ground state's band edges by PBEsol's or r²SCAN's harmonic phonons, corrected for long polar waves. Thermal expansion comes from a learned potential, which relaxes the crystal itself, and its effect from the ground state's method. Anharmonicity, spin–orbit coupling and excitons are omitted. PBE's zero-point shifts mostly lie within 25% of measured ones (Miglio and others, 2020), and slopes are usually too gentle. A run that names no functional takes r²SCAN where the tool allows that for the crystal, and otherwise PBEsol. In our tests on 15 crystals, r²SCAN's zero-point shifts were 40% over measured ones at the median. PBEsol's shifts are ABINIT's or Quantum ESPRESSO 7.5's, with our own pseudopotentials. r²SCAN's are VASP's, from displaced supercells. Our scripts join the sums and work out α, the expansion, supercells' force constants and, outside ABINIT, the longest waves."}, "notes": ["Its times may leave out other runs that it had begun."], "structure": {"cell": {"a": 15.793, "b": 3.724, "c": 9.412, "beta": 98.29}, "sites": [["Ti", "4i", 0.1229, 0, 0.349], ["Ti", "4i", 0.1736, 0, 0.0172], ["Ti", "4i", 0.2286, 0, 0.7162], ["O", "4i", 0.0131, 0, 0.3581], ["O", "4i", 0.0779, 0, 0.1165], ["O", "4i", 0.133, 0, 0.8322], ["O", "4i", 0.1695, 0, 0.545], ["O", "4i", 0.2393, 0, 0.244], ["O", "4i", 0.2936, 0, 0.9545], ["O", "4i", 0.3467, 0, 0.6699], ["H", "4i", 0.0163, 0, 0.104], ["H", "4i", 0.044, 0, 0.6983]], "relaxed_in": "r²SCAN+rVV10", "starting_structure": "a calculated one from the Materials Project"}, "notes_on_the_results": {"notes": ["With the supercell and the sums that this cell needs, the gap with temperature in r²SCAN could outlast the 20 hours that a run is given here."]}}